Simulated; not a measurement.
{"step": "Hf(NH)I* → Hf(HI)N*", "face": "HfN(100)", "about": "Part of a network of reactions for the thermal atomic layer deposition of HfN on itself. The slab was cut from the crystal at rev-vdW-DF2's lattice (a = 4.529 Å), and is 6.9 Å thick, with its lowest 50% of atoms held and Hf and N outermost. In rev-vdW-DF2 it had the lowest surface energy of 6 endings with the film's own formula, of 6 low-index faces that aren't polar, each in its smallest cell. In rev-vdW-DF2's tests of this slab with Cl, CO and an adatom, a finer k-mesh than the energies' moved an energy of adsorption by up to 0.02 eV (1.1%), a wider cell (where the site was the same) by 0.01 eV (0.6%), and more held layers by 0.07 eV (3.0%), where the percentages are of those energies' mean size. Its low work function can bring the program's warning of density in the vacuum, but 7.5 Å more vacuum moved the energies of NH₃, NH₂ and Br by at most 0.001 eV (0.1% of their binding). Vibrations are taken on a rigid slab, so by the reduced mass the stretch of a bond to one of its N, other than H's, can be a quarter or more too low.", "method": "Plane-wave PAW DFT in our DFT code. rev-vdW-DF2 made the structures and vibrations, from starts that learned potentials proposed, and r²SCAN+rVV10, optB88-vdW and RPBE are single points on those structures. optB88-vdW is close kin to rev-vdW-DF2, so their agreement shows little, and RPBE has no dispersion, so it binds large fragments too weakly. A star marks what is adsorbed. Each fragment is alone in its cell on a clean face, where a film that grows is crowded and rough. Energies are electronic, with no zero-point energy unless they say so. The slab is Hf40N40, with its lowest 40 atoms held, in a cell of 1.03 nm² by 25 Å, with a dipole correction. Its k-mesh is 2×2 shifted for structures and 3×3 for energies, which are extrapolated from a Gaussian smearing of 0.2 eV. Each energy had a search for lower electronic states. rev-vdW-DF2's also tested for a magnet, and the other methods have spin only where it found one. Wavenumbers are with the slab held still, so by the reduced mass the stretch of a bond to one of its atoms is too low, by up to about half where that atom is much the lighter. Reactants and products are each at their lowest found, and apart, from runs that aren't among those timed here. Atoms count as bonded within 1.22 times the sum of their covalent radii plus 0.1 Å, and hollows of different stacking aren't told apart.", "search": "The learned potential PET-MAD began 36 scans and 80 guesses with the bonds half made, and refined the lowest. DFT tried 1 of the lowest paths, and a lower one may exist. Moves between sites and conformers are taken to be faster than the step. One calculator jumped between all these structures, which is the likely cause of any warning on its trajectory's energy.", "known_errors": ["Against 15 barriers of small molecules on Ru, Rh, Ir and NiAl, derived from measurements (three are those of functionals that match molecular beams, one of them RPBE), the mean absolute error was 0.41 eV (46% of the mean size) in rev-vdW-DF2, 0.50 (55%) in r²SCAN+rVV10, 0.35 (39%) in optB88-vdW and 0.16 (18%) in RPBE. On average rev-vdW-DF2 put the 7 from the gas 0.56 eV (77%) too low, the 5 splittings on the surface 0.29 eV (31%) too low and the 3 recombinations 0.28 eV (22%) too high. In rev-vdW-DF2, 29 differences between them of over 0.2 eV (0.87 on average) were 58% off, and 86% had the right sign. So rev-vdW-DF2 missed our pass mark (0.2 eV and 25%, with differences under 50% off and 85% right in sign). RPBE met it. Trends between faces are barely tested. No measured case had a halogen, a precursor or a large ligand, or was on Mo or a silicide.", "In all 26 whole reactions that were checked against tabulated enthalpies (of metal halides, carbonyls and RuO₄), all four methods put the way from the gaseous precursor to the film too far uphill, by a mean 1.6 to 1.9 eV a molecule (47% to 57% of the mean size). Their spread doesn't show this error, and how it's shared among the steps is unknown.", "A random 162 steps were searched again on PET-MAD alone, about three times as hard and from another seed. In rev-vdW-DF2 its top was over 0.1 eV lower (about 14% of a typical barrier) in 24, and that much higher in 11. Only 10 of the lower ones were converged saddles that lead to the products, and those were at most 0.5 eV lower.", "As a test of the program alone, VASP made r²SCAN+rVV10 single points on the same structures for 1099 steps of smaller fragments without spin. Its barriers differed from our DFT code's by a mean 0.004 eV (0.6% of their mean size), and by at most 0.03."], "outcome": "The top is a saddle that was converged on DFT's forces, with a negative curvature along its mode. DFT relaxations from its two sides gave the structures before and after it. Those could stop at 0.05 eV/Å, so either may be a shelf and no true minimum.", "top_above_the_reactants_eV": {"rev-vdW-DF2": 3.36, "r²SCAN+rVV10": 3.64, "optB88-vdW": 3.38, "RPBE": 3.09, "range": "0.55 eV, 16% of their mean size (0.28 eV without RPBE)"}, "reaction_energy_eV": {"rev-vdW-DF2": 3.08, "r²SCAN+rVV10": 3.32, "optB88-vdW": 3.08, "RPBE": 2.9, "range": "0.42 eV, 14% of their mean size (0.24 eV without RPBE)", "signs": "agree"}, "rates": {"about": "By transition-state theory, at kT/h over the highest in free energy of the top and the two sides, with no tunnelling, diffusion or count of equivalent paths. Where two fragments meet, a constant is per site, and is to be multiplied by both coverages. The adsorbate's atoms vibrate harmonically on a rigid slab, with imaginary modes and those under 50 cm⁻¹ raised to that, which understates the entropy of what is loosely bound.", "°C": [200, 300, 400], "forward": {"rev-vdW-DF2_zero_point_change_to_the_top_eV": -0.14, "rev-vdW-DF2_prefactor_over_the_top_at_300_°C_per_s": "3.1e+13", "log10_rate_constant_per_s": {"rev-vdW-DF2": [-20.9, -14.8, -10.6], "r²SCAN+rVV10": [-23.9, -17.3, -12.7], "optB88-vdW": [-21.1, -15.0, -10.7], "RPBE": [-18.0, -12.5, -8.6], "range": [5.9, 4.8, 4.1], "range_without_RPBE": [3.0, 2.5, 2.1]}}, "backward": {"rev-vdW-DF2_zero_point_change_to_the_top_eV": 0.01, "rev-vdW-DF2_prefactor_over_the_top_at_300_°C_per_s": "1.6e+13", "log10_rate_constant_per_s": {"rev-vdW-DF2": [10.2, 10.8, 11.2], "r²SCAN+rVV10": [9.7, 10.4, 10.8], "optB88-vdW": [9.9, 10.5, 11.0], "RPBE": [11.1, 11.5, 11.8], "range": [1.4, 1.1, 1.0], "range_without_RPBE": [0.5, 0.4, 0.4]}}}, "in_rev-vdW-DF2": {"apart": {"Hf(NH)I*": "Hf to 4 Hf and 1 N; I to 1 Hf; N to 1 Hf", "Hf(HI)N*": "Hf to 4 Hf and 1 N; N to 1 Hf"}, "along_the_path": {"before": {"eV_against_the_top_on_the_structures_mesh": -3.36, "parting_N3–H4_Å": 1.02, "forming_I2–H4_Å": 5.42, "bonded": "Hf to 4 Hf and 1 N; I to 1 Hf; N to 1 Hf"}, "top": {"eV_against_the_top_on_the_structures_mesh": 0.0, "parting_N3–H4_Å": 3.03, "forming_I2–H4_Å": 1.65, "bonded": "Hf to 4 Hf and 1 N; N to 1 Hf"}, "after": {"eV_against_the_top_on_the_structures_mesh": -0.22, "parting_N3–H4_Å": 5.54, "forming_I2–H4_Å": 1.8, "bonded": "Hf to 4 Hf and 1 N; N to 1 Hf"}}, "at_the_top": {"bonds_to_the_slab_Å": {"Hf1–N(s)": [2.13], "Hf1–Hf(s)": [2.98, 3.18, 3.18, 3.26], "N3–Hf(s)": [2.0]}, "own_bonds_Å": {"Hf1–I2": 3.12, "Hf1–N3": 1.88, "I2–H4": 1.65}, "bader_charge_e": -0.4, "bader_charges_e": {"Hf1": 1.04, "I2": -0.01, "N3": -1.43, "H4": -0.0}, "work_function_eV": {"clean": 2.87, "with_it": 2.79}, "d_band_centre_of_the_bonded_atoms_when_clean_eV": 1.44, "largest_move_of_a_slab_atom_Å": 0.33, "wavenumbers_cm-1": "239i 9 20 60 64 105 138 161 177 582 743 1869", "structure_Å": "Hf1 0.00 0.00 2.12; I2 0.29 -0.13 5.22; N3 -1.68 0.84 2.15; H4 -1.19 0.59 5.12; Hf(s) 1.12 2.04 -0.05; Hf(s) 2.14 -1.08 -0.09; Hf(s) -2.03 1.02 0.18; Hf(s) -0.96 -2.13 -0.05; N(s) 0.05 -0.03 -0.01"}}, "run_times": ["a search for a fragment's poses with the learned potential PET-MAD (84 atoms): 367 s on 16 vCPUs (AMD EPYC).", "a search for a step's saddles with the learned potential PET-MAD (84 atoms): 881 s on 16 vCPUs (AMD EPYC).", "rev-vdW-DF2 search for a saddle and its ends in our DFT code, with the learned potential PET-MAD choosing the steps (84 atoms): 2,811 s on 16 vCPUs (AMD EPYC).", "rev-vdW-DF2 relaxation of a slab in our DFT code (80 atoms): 41 s on 16 vCPUs (AMD EPYC).", "rev-vdW-DF2 single point on a slab in our DFT code, with a search for lower electronic states, 3 runs (80 to 84 atoms): 50 to 641 s each on 16 vCPUs (AMD EPYC, Intel Xeon).", "r²SCAN+rVV10 single point on a slab in our DFT code, with a search for lower electronic states, 2 runs (80 to 84 atoms): 185 to 211 s each on 16 vCPUs (AMD EPYC).", "optB88-vdW single point on a slab in our DFT code, with a search for lower electronic states, 2 runs (80 to 84 atoms): 68 to 156 s each on 16 vCPUs (AMD EPYC, Intel Xeon).", "RPBE single point on a slab in our DFT code, with a search for lower electronic states, 2 runs (80 to 84 atoms): 60 to 79 s each on 16 vCPUs (AMD EPYC).", "rev-vdW-DF2 force constants of an adsorbate by finite differences in our DFT code (84 atoms): 451 s on 16 vCPUs (AMD EPYC)."]}